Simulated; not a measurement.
{"formula": "NbRu", "space_group": "Pmma", "property": "orbital make-up of the electronic states", "method": {"name": "r²SCAN, with Löwdin's projections of the states", "program": "our DFT code", "known_error": "In our tests on 61 crystals, our DFT code and VASP agreed within 0.05 eV on a centre and 1 point on a share nine times in ten, but another choice of orbitals often changes a share by 10 to 60% of itself, and typically moves a centre by 0.1 eV, or by 0.3 for an early metal's d and 0.7 for a metal's p."}, "notes": ["Our DFT code projects the states on free atoms' orbitals, made orthogonal by Löwdin's method, and our own script averages over energy, so counts and shares are approximate.", "A shell's centre is the mean energy of the middle 80% of its filled states, over all its element's atoms, and its marks are the means around their 10% and 90% points. Its count includes its share of the bonds, so a formally empty shell has one too.", "Energies are from the Fermi level, and states are counted down to −12 eV, or −17 for Nb 4d. A shell may have gaps between its marks, so its centre is a mean and needn't be a level. Weight in a distant band can pull a mark far out, and the centre too.", "Densities of states are of both spins, and are converged to about 5%, except beside narrow peaks and in dips. Those at the Fermi level are averaged over about 0.1 eV, so beside a steep edge they take in its tail.", "The rest of the states lies in shells that aren't named, such as most elements' outer s, or in no orbital, as between the atoms. Most metals' empty p shells aren't projected on, so their neighbours' counts and shares take in part of that weight."], "caution": "The crystal's structure or ground state is in some doubt; see the notes after the results.", "structure": {"cell": {"a": 13.636, "b": 3.066, "c": 4.535}, "sites": [["Nb", "2e", 0.25, 0, 0.182], ["Nb", "4i", 0.0752, 0, 0.692], ["Ru", "2f", 0.25, 0.5, 0.6769], ["Ru", "4j", 0.0943, 0.5, 0.1824]], "relaxed_in": "r²SCAN", "starting_structure": "a calculated one from the Open Quantum Materials Database"}, "values": {"filled_shells": {"Nb 4d": {"electrons_per_atom": 4.0, "centre_eV": -3.03, "lower_mark_eV": -5.0, "upper_mark_eV": -0.6}, "Ru 4d": {"electrons_per_atom": 7.2, "centre_eV": -3.03, "lower_mark_eV": -4.8, "upper_mark_eV": -1.2}}, "states_at_the_fermi_level_per_eV_per_atom": 0.36, "mean_states_per_eV_per_atom_in_ranges_from_the_fermi_level": {"−1.5 to 0 eV": 0.71, "−0.3 to 0 eV": 0.51, "0 to 0.3 eV": 0.46, "0 to 1.5 eV": 1.07}, "shares_at_the_fermi_level_percent": {"Nb 4d": 52, "Ru 4d": 33, "the rest": 15}, "states_at_the_fermi_level_per_eV_per_atom_of_its_element": {"Nb 4d": 0.38, "Ru 4d": 0.23}}, "ground_state": {"method": "r²SCAN", "program": "our DFT code", "energy_above_hull_meV_per_atom": 18, "magnetic_order": "antiferromagnetic"}, "notes_on_the_results": {"notes": ["Within 1.5 eV of the Fermi level the density of states, per eV and atom and averaged over about 0.1 eV, is highest (1.66) at the upper end of that range. Within 1.5 eV of the Fermi level it is lowest (0.36) at the Fermi level.", "The remaining notes are on the crystal's structure and ground state.", "The crystal lies 18 meV per atom above another structure of this formula, one built by analogy with a form of Nb₅VRu₆, in space group Immm.", "DFT often gives a metal weak moments that the real one lacks, so this one's may not be real."]}, "run_times": {"this_property": ["Our DFT code, r²SCAN single point with density of states (24 atoms, 144 k-points, 840-point k-mesh for the density of states, spin-polarised): 2.5 min on 16 vCPUs (Intel Xeon)."]}}